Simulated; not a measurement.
{"formula": "LaSc3", "space_group": "Imm2", "property": "magnetic ground state among collinear orders", "method": {"name": "r²SCAN", "program": "dft", "known_error": "On metals with no moment on V to Ni or in an f shell in our tests, it told rightly whether a magnet has a net moment or is an antiferromagnet in 4 of 7, gave moments to 7 of 18 that have no magnetic order, and made weak magnets' moments several times too large. Its competing phases and elements may have used any of our builds. Put on one zero, their energies agreed within 0.13 meV per atom in nine of ten, but about one magnetic run in fifty ended in another state."}, "notes": ["The moments are spins alone, and a site's is that within a sphere whose radius is about 0.4 of its atom's shortest bond.", "A label such as Sc1 counts that element's sites, in the structure's order.", "The polarisation is averaged over about 0.1 eV."], "caution": "Some of these results are doubtful; see the notes after them.", "values": {"magnetic_order": "ferromagnetic", "kind_of_order_is_decided_in_this_method": false, "net_moment_μB_per_formula_unit": 0.63, "magnetisation_T": 0.066, "site_moments_μB": {"La": 0.09, "Sc1": 0.13, "Sc2": 0.09}, "spin_polarisation_at_fermi_level_percent": 20, "list_of_orders": [{"order": "parallel spins", "energy_meV_per_magnetic_atom": 0}, {"order": "no moments", "energy_meV_per_magnetic_atom": 2.9}]}, "structure": {"cell": {"a": 3.51, "b": 10.771, "c": 5.854}, "sites": [["La", "2a", 0, 0, 0], ["Sc", "2b", 0, 0.5, 0.017], ["Sc", "4d", 0, 0.2398, 0.3655]], "relaxed_in": "r²SCAN", "starting_structure": "a calculated one from the Alexandria database"}, "ground_state": {"method": "r²SCAN", "program": "dft", "energy_above_hull_meV_per_atom": 98}, "notes_on_the_results": {"notes": ["By their coarse meshes of k-points, the list's energies can be several meV off.", "The magnetic order is undecided, since the lowest states are too close to rank with confidence. One of them has no moments, and the values are for another. DFT often gives a metal weak moments that the real one lacks, so this one's may not be real.", "No state is clearly lower than this one, of those found from eight collinear starts. The list's distances and energies, per La or Sc atom, are from rougher runs with fewer k-points, on the structure relaxed from parallel spins. With the two compared states relaxed and with the full k-points, the best other state lies 2.0 meV per La or Sc atom higher. One rougher run, whose opposed spins are slight within the atomic spheres, ended 1.7 meV per La or Sc atom above parallel spins, and isn't counted among the other states."]}}